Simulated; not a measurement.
{"formula": "MnGa2TeS3", "space_group": "P1", "property": "refractive index and optical absorption", "method": {"name": "r²SCAN by independent particles, moved to HSE06's gap, without excitons, local fields, phonons or spin–orbit coupling", "program": "dft", "known_error": "We have no test on magnets, and in our tests on 54 other crystals with direct gaps over 1.2 eV, it missed the refractive index measured below the gap by 3% on average."}, "notes": ["In a magnet one shift for all transitions is crude, and those within an ion's own shell, which colour many such crystals, are missing. If p, d or f levels of Te form a band edge, spin–orbit coupling mixes them, which can brighten a weak or forbidden transition, though not one that parity forbids, and can shrink the spread between polarisations.", "The onsets share the error of HSE06's gap. In our tests on eight chalcogenides of divalent manganese, HSE06 missed the measured gap by 0.3 eV on average, and was about 1 eV too narrow in the one oxide.", "The remaining notes are on the crystal's structure and ground state.", "r²SCAN can choose the wrong magnetic order, or give one to a crystal that really has none."], "caution": "The crystal's structure or ground state is in some doubt; see the notes after the results.", "structure": {"cell": {"a": 5.557, "b": 5.757, "c": 6.502, "alpha": 113.34, "beta": 113.66, "gamma": 91.7}, "sites": [["Mn", "1a", 0, 0, 0], ["Ga", "1a", 0.2016, 0.734, 0.4651], ["Ga", "1a", 0.4599, 0.5117, 0.9772], ["Te", "1a", 0.5934, 0.1371, 0.6883], ["S", "1a", 0.1025, 0.6267, 0.7305], ["S", "1a", 0.3428, 0.4016, 0.2333], ["S", "1a", 0.8368, 0.8504, 0.23]], "relaxed_in": "r²SCAN", "starting_structure": "a calculated one from the Open Quantum Materials Database"}, "values": {"refractive_index_at_long_wavelengths": 2.45, "electronic_permittivity": 6.0, "refractive_index_at_589_nm": 2.61, "refractive_index_at_589_nm_by_polarisation": {"at 23° from c": 2.59, "at 33° from a": 2.6, "at 47° from b": 2.65}, "birefringence_at_long_wavelengths": 0.052, "birefringence_at_589_nm": 0.063, "abbe_number": 11, "onset_of_direct_absorption_at_1_per_μm_eV": 2.99, "onset_above_band_gap_eV": 0.06, "onset_of_direct_absorption_at_10_per_μm_eV": 3.29, "direct_absorption_at_589_nm_per_μm": 0, "efficiency_of_an_ideal_solar_cell_0.5_μm_thick_by_direct_absorption_percent": 4.7}, "ground_state": {"method": "r²SCAN", "program": "dft", "energy_above_hull_meV_per_atom": 34, "magnetic_order": "antiferromagnetic"}, "notes_on_the_results": {"notes": ["Every transition is moved up by 0.74 eV, which makes the least direct gap 2.93 eV, as in HSE06. That is also its band gap.", "The transition across r²SCAN's least direct gap is weak: its Kane energy 2|p|²/m is 0.79 eV, as a mean over polarisations. The first transition at that point whose mean Kane energy is 1 eV or more lies 0.21 eV higher.", "Some polarisation reaches 1 per μm at 2.94 eV, and at 3.12 eV all of them do, a spread of 0.17 eV. The first polarisation lies at 15° from c and the last at 40° from b, 85° apart.", "Up to 10 eV, the mean ε₂, smoothed, has a peak of 8.9 at 6.7 eV.", "Sunlight (AM1.5G) offers 2.3 mA/cm² above the band gap of 2.93 eV, of which a film 500 nm thick on a mirror, with no reflection at its front, absorbs 2.0. With only the radiative loss of a perfect absorber with that gap, a film's efficiency would be 4.7%.", "The remaining notes are on the crystal's structure and ground state.", "Without a U, the gap in r²SCAN of a compound with moments on an open d shell can be several times too narrow."]}, "run_times": {"this_property": ["HSE06 single point with band energies (14 atoms, 24 k-points, bands at 5 k-points, spin-polarised): 80 s on 16 vCPUs (AMD EPYC).", "r²SCAN single point with independent-particle optics, 2 runs (14 atoms, 147 k-points, spin-polarised): 64 s (1 k-point for the optics, 35 empty bands) and 31 min (73 empty bands) on 16 vCPUs (AMD EPYC).", "Together these used 8.8 vCPU-hours."]}}